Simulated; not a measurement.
{"formula": "Rb2K2ZnP2", "space_group": "R-3m", "property": "band gap", "method": {"name": "HSE06, without phonons or spin–orbit coupling, but for the values that name the coupling", "program": "dft", "known_error": "In our tests on 150 semiconductors to which it gave 1 to 4 eV, HSE06 missed the measured gap by 0.3 eV on average, and was up to about 1 eV too narrow in ionic ones."}, "notes": ["Coordinates of k are in the reciprocal axes of the conventional cell."], "structure": {"cell": {"a": 5.662, "c": 26.936}, "sites": [["Rb", "6c", 0, 0, 0.2078], ["K", "6c", 0, 0, 0.3811], ["Zn", "3a", 0, 0, 0], ["P", "6c", 0, 0, 0.0813]], "relaxed_in": "r²SCAN+rVV10", "starting_structure": "a calculated one, made by putting other elements into a structure from the Materials Project or the Crystallography Open Database and relaxing it with the learned potential PET-OMat"}, "values": {"band_gap_eV": 1.52, "gap_type": "indirect", "valence_top_at": "zone-boundary point k = (0.5, 0, 0.5)", "conduction_bottom_at": "Γ", "least_direct_gap_eV": 1.64, "least_direct_gap_at": "Γ", "band_gap_with_spin_orbit_eV": 1.52}, "ground_state": {"method": "r²SCAN+rVV10", "program": "dft", "energy_above_hull_meV_per_atom": 1, "band_gap_eV": 1.12, "magnetic_order": "none"}, "notes_on_the_results": {"notes": ["Spin–orbit coupling doesn't change the gap in r²SCAN on this structure, and so is taken not to change HSE06's."]}, "run_times": {"this_property": ["HSE06 single point with band energies (7 atoms, 64 k-points, bands at 2 k-points): 14 s on 16 vCPUs (AMD EPYC).", "r²SCAN single point, 2 runs (7 atoms): 5 s (32 k-points) and 9 s (196 k-points) on 4 vCPUs (AMD EPYC).", "r²SCAN single point with band energies, 2 runs (7 atoms, 32 k-points): 6 s (bands at 21 k-points) and 8 s (bands at 47 k-points) on 4 vCPUs (AMD EPYC).", "r²SCAN+SOC single point with band energies (7 atoms, 32 k-points, with a search for the band edges over many further k-points): 8 s on 16 vCPUs (Intel Xeon).", "Together these used 7.7 vCPU-minutes.", "Of these, the runs added for a study of the band edges with spin–orbit coupling (methods run: r²SCAN, r²SCAN+SOC) used 4.0 vCPU-minutes.", "A calculation may also rest on runs that weren't added for it."]}}